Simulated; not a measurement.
{"material": "Al0.75Sc0.25N with Zn on 2.08% of the cation sites and O on 2.08% of the anion sites, stress-free", "series": ["Wurtzites with 1 Zn on cation sites and 1 O on anion sites, in a cell of 48 formula units, stress-free: the host changes", "Al0.75Sc0.25N with 1 X on cation sites and 1 O on anion sites, in a cell of 48 formula units, stress-free: the element X changes", "Al0.75Sc0.25N with n Zn on cation sites and n O on anion sites, in a cell of 48 formula units, stress-free: the number n changes"], "method": "Plane-wave PAW DFT in our DFT code, with static nuclei, in a neutral periodic cell of 48 formula units, Al35Sc12ZnN47O. Structures were searched with the learned potential PET-MAD, which also proposed the steps, and relaxed on r²SCAN+rVV10's forces at the k-point (¼, ¼, ¼). Values in r²SCAN, PBEsol and LDA are each relaxed again in that functional, on its own lattice, and HSE06's are single points on the r²SCAN+rVV10 structures. Energies, gaps and charges are taken on four k-points that include Γ, after a search for lower electronic states, which also tries spin in the main method, and in the others if the gap is narrow. A gap is between the last filled and the first empty level there, a defect's included. The smooth cutoff is centred at 570 eV, or 510 eV in HSE06. The cell's size and c/a are free, and it keeps its hexagonal or cubic shape. The cations are in one fixed quasi-random arrangement. Coordinations are Hoppe's effective ones, with their weighted bond lengths. PET-MAD tried each compensating vacancy or guest anion on each site in turn, separately in each stress-free phase. The layered structure is the wurtzite's own cell, relaxed with each column's mean buckling held at zero, so it needn't be a minimum. Rock salt and zinc blende have a quasi-random arrangement of their own. Two cells' levels are lined up by the mean electrostatic potential at their N atoms. There is no vibrational, surface or interface energy.", "known_errors": ["The checks against measurements give mean differences, for r²SCAN+rVV10 unless another method is named. Our marks were set beforehand. A value's is in brackets, and changes between compositions or stresses have to be within 50% of their size, with 80% going the right way.", "The lattice constant a, against AlScN and GaScN films: 0.8% off on 13 values (mark 1%); the changes are 31% off; 9 of 9 go the right way. This met our marks.", "The ratio c/a, against AlScN, AlBN, GaScN and ZnMgO films: 0.9% off on 20 values (mark 1.5%); the changes are 33% off; 12 of 12 go the right way. This met our marks.", "The HSE06 gap, against AlScN, AlBN, AlYN and ZnMgO films: 12% off on 13 values (mark 10%); the changes are 39% off; 7 of 8 go the right way. This missed our marks.", "The dopant's share past which rock salt is lower than wurtzite, against where it first appears in films: 33% off on 4 values (mark 25%). This missed our marks. It's 49% against 35 to 40% in AlScN, 37% against 58% in ZnMgO, and 19% against 30% in AlCrN.", "Other dopants weren't checked, nor the effects of vacancies or strain.", "VASP's r²SCAN+rVV10 differs by 1% on 7 energies (of 339 meV per formula unit on average).", "In undoped crystals, on 33 energies (of 350 meV per formula unit on average), the differences from the RPA are 3% for r²SCAN+rVV10, 5% for r²SCAN, 9% for PBEsol, 6% for LDA and 4% for HSE06.", "A doped cell's stress-free phases are searched twice, the second time harder. So a lower form may remain.", "Another quasi-random arrangement of the dopants changed 36 energies between phases by 5% on average, and 27 meV per formula unit at most."], "energy_over_the_wurtzite_phase_meV_per_formula_unit": {"layered hexagonal (held flat)": {"r²SCAN+rVV10": 122.1, "r²SCAN": 132.8, "PBEsol": 85.2, "LDA": 77.0, "HSE06": 120.8, "methods_agree_on_the_sign": "yes"}, "rock salt": {"r²SCAN+rVV10": 165.7, "r²SCAN": 210.4, "PBEsol": 85.3, "LDA": 64.3, "HSE06": 170.4, "methods_agree_on_the_sign": "yes"}, "zinc blende": {"r²SCAN+rVV10": 99.2, "r²SCAN": 98.4, "PBEsol": 92.2, "LDA": 95.1, "HSE06": 103.3, "methods_agree_on_the_sign": "yes"}}, "lowest_of_these": {"r²SCAN+rVV10": "wurtzite", "r²SCAN": "wurtzite", "PBEsol": "wurtzite", "LDA": "wurtzite", "HSE06": "wurtzite"}, "changes": {"from": "AlN with Sc on 25% of the cation sites, stress-free", "the layered hexagonal (held flat) phase's energy over the wurtzite phase's, in meV per formula unit": {"r²SCAN+rVV10": 10.5, "r²SCAN": 10.5, "PBEsol": 10.4, "LDA": 10.6, "HSE06": 11.1, "methods_agree_on_the_sign": "yes"}, "the rock salt phase's energy over the wurtzite phase's, in meV per formula unit": {"r²SCAN+rVV10": 8.0, "r²SCAN": 8.0, "PBEsol": 10.8, "LDA": 10.9, "HSE06": 10.1, "methods_agree_on_the_sign": "yes"}, "the zinc blende phase's energy over the wurtzite phase's, in meV per formula unit": {"r²SCAN+rVV10": -0.6, "r²SCAN": -0.5, "PBEsol": -1.2, "LDA": -1.4, "HSE06": -0.4, "methods_agree_on_the_sign": "too close to tell"}, "the wurtzite phase's gap, in eV": {"r²SCAN+rVV10": -0.18, "r²SCAN": -0.19, "PBEsol": -0.13, "LDA": -0.14, "HSE06": -0.12, "methods_agree_on_the_sign": "yes"}, "the wurtzite phase's last filled and first empty levels, in eV": {"HSE06": [0.12, -0.01]}}, "phases": {"wurtzite": {"search": "PET-MAD relaxed 91 starts, of which 91 kept this phase, and r²SCAN+rVV10 refined 15.", "r²SCAN+rVV10": {"a_A": 3.219, "c_A": 5.013, "c_over_a": 1.557, "mean_u": 0.3898, "least_and_most_buckling_of_a_column_A": [0.35, 0.64], "volume_per_cation_site_A3": 22.49, "by_element": {"Al": {"coordination": 4.0, "bond_A": 1.9, "bader_charge_e": 2.5}, "Sc": {"coordination": 4.0, "bond_A": 2.071, "bader_charge_e": 1.89}, "Zn": {"coordination": 3.8, "bond_A": 2.016, "bader_charge_e": 1.08}, "N": {"coordination": 3.8, "bond_A": 1.93, "bader_charge_e": -2.33}, "O": {"coordination": 3.3, "bond_A": 1.955, "bader_charge_e": -1.52}}}, "r²SCAN": {"a_A": 3.222, "c_A": 5.026}, "PBEsol": {"a_A": 3.225, "c_A": 5.006}, "LDA": {"a_A": 3.2, "c_A": 4.958}, "gap_eV": {"r²SCAN+rVV10": 3.75, "r²SCAN": 3.78, "PBEsol": 3.3, "LDA": 3.26, "HSE06": 4.69}, "lowest_sites_found": [{"what": "O", "bonded_sites": ["Al", "Sc", "Sc", "Zn"], "nearest_dopant_A": 1.9}]}, "layered hexagonal (held flat)": {"r²SCAN+rVV10": {"a_A": 3.395, "c_A": 4.257, "c_over_a": 1.254, "mean_u": 0.5, "least_and_most_buckling_of_a_column_A": [0.0, 0.0], "volume_per_cation_site_A3": 21.25, "by_element": {"Al": {"coordination": 4.6, "bond_A": 1.967, "bader_charge_e": 2.52}, "Sc": {"coordination": 4.9, "bond_A": 2.101, "bader_charge_e": 1.88}, "Zn": {"coordination": 4.3, "bond_A": 2.049, "bader_charge_e": 1.16}, "N": {"coordination": 4.6, "bond_A": 1.995, "bader_charge_e": -2.35}, "O": {"coordination": 4.3, "bond_A": 2.044, "bader_charge_e": -1.59}}}, "r²SCAN": {"a_A": 3.4, "c_A": 4.263}, "PBEsol": {"a_A": 3.403, "c_A": 4.248}, "LDA": {"a_A": 3.376, "c_A": 4.207}, "gap_eV": {"r²SCAN+rVV10": 2.2, "r²SCAN": 2.22, "PBEsol": 1.81, "LDA": 1.76, "HSE06": 3.07}, "last_filled_and_first_empty_levels'_shifts_from_the_wurtzite_phase_eV": {"HSE06": [1.19, -0.43]}}, "rock salt": {"search": "PET-MAD relaxed 91 starts, of which 91 kept this phase, and r²SCAN+rVV10 refined 18.", "r²SCAN+rVV10": {"a_A": 4.175, "volume_per_cation_site_A3": 18.19, "by_element": {"Al": {"coordination": 5.9, "bond_A": 2.054, "bader_charge_e": 2.53}, "Sc": {"coordination": 5.9, "bond_A": 2.151, "bader_charge_e": 1.9}, "Zn": {"coordination": 5.8, "bond_A": 2.141, "bader_charge_e": 1.19}, "N": {"coordination": 5.8, "bond_A": 2.075, "bader_charge_e": -2.36}, "O": {"coordination": 5.6, "bond_A": 2.144, "bader_charge_e": -1.54}}}, "r²SCAN": {"a_A": 4.181}, "PBEsol": {"a_A": 4.176}, "LDA": {"a_A": 4.141}, "gap_eV": {"r²SCAN+rVV10": 2.27, "r²SCAN": 2.29, "PBEsol": 1.79, "LDA": 1.73, "HSE06": 3.1}, "last_filled_and_first_empty_levels'_shifts_from_the_wurtzite_phase_eV": {"HSE06": [0.95, -0.64]}, "lowest_sites_found": [{"what": "O", "bonded_sites": ["Al", "Al", "Sc", "Sc", "Sc", "Zn"], "nearest_dopant_A": 2.1}]}, "zinc blende": {"search": "PET-MAD relaxed 91 starts, of which 91 kept this phase, and r²SCAN+rVV10 refined 14.", "r²SCAN+rVV10": {"a_A": 4.492, "volume_per_cation_site_A3": 22.67, "by_element": {"Al": {"coordination": 4.0, "bond_A": 1.906, "bader_charge_e": 2.48}, "Sc": {"coordination": 4.0, "bond_A": 2.062, "bader_charge_e": 1.87}, "Zn": {"coordination": 3.8, "bond_A": 2.012, "bader_charge_e": 1.06}, "N": {"coordination": 3.9, "bond_A": 1.934, "bader_charge_e": -2.32}, "O": {"coordination": 3.5, "bond_A": 1.976, "bader_charge_e": -1.52}}}, "r²SCAN": {"a_A": 4.499}, "PBEsol": {"a_A": 4.496}, "LDA": {"a_A": 4.46}, "gap_eV": {"r²SCAN+rVV10": 3.16, "r²SCAN": 3.19, "PBEsol": 2.72, "LDA": 2.72, "HSE06": 3.95}, "last_filled_and_first_empty_levels'_shifts_from_the_wurtzite_phase_eV": {"HSE06": [-0.06, -0.8]}, "lowest_sites_found": [{"what": "O", "bonded_sites": ["Al", "Sc", "Sc", "Zn"], "nearest_dopant_A": 1.9}]}}, "r²SCAN+rVV10_structure_of_the_wurtzite_phase": {"cell_A": [[9.656, 0.0, 0.0], [0.0, 11.15, 0.0], [0.0, 0.0, 10.026]], "fractional_positions": {"Al": "0.9980 0.0052 0.0000; 0.1617 0.2516 0.0020; 0.9994 0.1642 0.2510; 0.1631 0.4109 0.2487; 0.9936 0.0014 0.5022; 0.1545 0.2532 0.5006; 0.9952 0.1688 0.7514; 0.1584 0.4152 0.7526; 0.0000 0.4976 0.9963; 0.1569 0.9251 0.2585; 0.9960 0.4981 0.5063; 0.1559 0.7525 0.5093; 0.9899 0.6635 0.7460; 0.1588 0.9202 0.7485; 0.3312 0.1733 0.2618; 0.5059 0.4104 0.2577; 0.5102 0.2486 0.4989; 0.3322 0.4948 0.0077; 0.5021 0.7481 0.9989; 0.5074 0.9209 0.2583; 0.5102 0.7507 0.5044; 0.5052 0.9127 0.7459; 0.8367 0.2485 0.9996; 0.6706 0.1619 0.2576; 0.6751 0.9981 0.5042; 0.8351 0.2498 0.5034; 0.6761 0.1644 0.7467; 0.8375 0.4157 0.7532; 0.6671 0.5020 0.9974; 0.8357 0.7495 0.9978; 0.8371 0.9197 0.2534; 0.6782 0.5021 0.5052; 0.8349 0.7507 0.5043; 0.6761 0.6704 0.7532; 0.8398 0.9158 0.7485", "Sc": "0.1506 0.7512 0.9902; 0.3314 0.9998 0.0053; 0.5040 0.2541 0.0017; 0.3332 0.9949 0.4849; 0.3287 0.1654 0.7358; 0.5053 0.4185 0.7390; 0.3287 0.6722 0.2416; 0.3279 0.4972 0.4849; 0.3328 0.6681 0.7461; 0.6734 0.9954 0.9931; 0.8387 0.4139 0.2431; 0.6707 0.6711 0.2424", "Zn": "0.9888 0.6624 0.2606", "N": "0.9999 0.0032 0.1915; 0.1645 0.2464 0.1941; 0.9967 0.1640 0.4413; 0.1459 0.4106 0.4359; 0.9981 0.0056 0.6911; 0.1472 0.2565 0.6885; 0.9994 0.1689 0.9424; 0.1665 0.4156 0.9439; 0.0169 0.5010 0.1814; 0.9985 0.6634 0.4599; 0.1456 0.9106 0.4432; 0.9986 0.4987 0.6966; 0.1489 0.7561 0.7022; 0.9817 0.6549 0.9336; 0.1545 0.9269 0.9363; 0.3319 0.0032 0.2254; 0.5027 0.2448 0.2119; 0.3306 0.1835 0.4543; 0.5195 0.4133 0.4500; 0.3328 0.9826 0.6943; 0.5161 0.2408 0.6877; 0.3232 0.1741 0.9439; 0.4994 0.4301 0.9450; 0.3357 0.4844 0.2055; 0.4978 0.7667 0.1864; 0.3316 0.6851 0.4549; 0.5204 0.9108 0.4453; 0.3174 0.4929 0.6890; 0.5171 0.7509 0.6923; 0.3365 0.6602 0.9634; 0.4986 0.9046 0.9333; 0.6690 0.0008 0.2022; 0.8337 0.2348 0.1891; 0.6733 0.1627 0.4474; 0.8352 0.4146 0.4517; 0.6727 0.9982 0.6972; 0.8348 0.2513 0.6932; 0.6799 0.1710 0.9339; 0.8331 0.4140 0.9475; 0.6563 0.4936 0.1852; 0.8418 0.7648 0.1838; 0.6717 0.6653 0.4501; 0.8353 0.9153 0.4448; 0.6860 0.5095 0.6948; 0.8339 0.7539 0.6933; 0.6687 0.6681 0.9475; 0.8509 0.9096 0.9361", "O": "0.1629 0.7738 0.1931"}}, "run_times": ["one phase's search with PET-MAD, and its r²SCAN+rVV10 relaxations in our DFT code, 6 runs (96 atoms): 357 to 1,849 s each on 8 vCPUs (AMD EPYC, Intel Xeon).", "one route's r²SCAN+rVV10 relaxations and elastic bands in our DFT code, with starts and steps from PET-MAD (96 atoms): 1,613 s on 8 vCPUs (Intel Xeon).", "r²SCAN+rVV10 single points in our DFT code, with a search for lower electronic states and Bader charges (96 atoms): 482 s on 8 vCPUs (AMD EPYC).", "the phases, bands and saddle relaxed again in r²SCAN, in our DFT code, with steps from PET-MAD (96 atoms): 1,066 s on 8 vCPUs (Intel Xeon).", "r²SCAN single points in our DFT code, with a search for lower electronic states (96 atoms): 892 s on 8 vCPUs (Intel Xeon).", "the phases, bands and saddle relaxed again in PBEsol, in our DFT code, with steps from PET-MAD (96 atoms): 326 s on 8 vCPUs (Intel Xeon).", "PBEsol single points in our DFT code, with a search for lower electronic states (96 atoms): 82 s on 8 vCPUs (Intel Xeon).", "the phases, bands and saddle relaxed again in LDA, in our DFT code, with steps from PET-MAD (96 atoms): 432 s on 8 vCPUs (AMD EPYC).", "LDA single points in our DFT code, with a search for lower electronic states (96 atoms): 77 s on 8 vCPUs (Intel Xeon).", "HSE06 single points in our DFT code, with a search for lower electronic states (96 atoms): 1,640 s on 16 vCPUs (Intel Xeon)."]}